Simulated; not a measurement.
{"formula": "Au8In2Al", "space_group": "C2/m", "property": "optical response and colour of a metal", "method": {"name": "r²SCAN", "program": "dft", "known_error": "In our tests on 21 metals, its reflectance near 633 nm missed the measured one by 4 percentage points in the median, but by 19 to 28 in copper, TiN and AuAl₂, and in an earlier test by 38 in VN."}, "notes": ["The spectrum is that of independent particles, without local fields or spin–orbit coupling. The free electrons' damping isn't calculated, but taken as 0.1 eV. The transitions between bands are smeared by 0.1 eV, and their lifetimes, which would smooth peaks and dips, are left out.", "A reflectance is a flat surface's at normal incidence, and the colour is that of its mirror reflection in daylight. They and ε are means over polarisations. The film is free-standing and has that mean ε, and the sunlight is AM1.5G. The sphere is far smaller than the wavelength, and a value for a range is a mean over photon energy.", "r²SCAN puts the filled d bands of Au too high, so any transitions from them begin too low, in a true metal by some tenths of an eV.", "The lowest plasmon is taken as the first energy at which ε₁ rises through zero with an ε₂ under 2, or under 5 if that zero is sharp."], "caution": "The crystal's structure or ground state is in some doubt; see the notes after the results.", "values": {"unscreened_plasma_energy_of_free_electrons_eV": 6.38, "least_unscreened_plasma_energy_over_polarisations_eV": 5.79, "polarisation_of_plasmon_and_onset": "in the direction in which the crystal conducts best", "lowest_plasmon_eV": null, "interband_onset_eV": null, "reflectance_percent": {"450 nm": 66, "550 nm": 75, "633 nm": 81, "650 nm": 81}, "permittivity_at_633_nm": {"ε1": -19, "ε2": 12}, "interband_ε2": {"0.5 eV": 139, "0.75 eV": 80, "1 eV": 48, "1.25 eV": 30, "1.5 eV": 21, "2 eV": 11, "3 eV": 6.8, "5 eV": 4.6}, "plasmonic_quality_−ε1/ε2_at_633_nm": 1.7, "colour_CIELAB": {"L*": 89, "a*": 1, "b*": 7, "C*": 7}, "sunlight_absorbed_by_an_opaque_piece_percent": 21, "daylight_through_a_10_nm_film_percent": 31, "width_of_hyperbolic_range_eV": 0.0, "absorption_of_a_small_sphere_in_water_um2_per_um3": {"400 to 700 nm": 18, "700 to 1350 nm": 2.1}, "mean_interband_ε2_from_800_to_2500_nm": 56}, "structure": {"cell": {"a": 16.811, "b": 4.289, "c": 5.889, "beta": 85.18}, "sites": [["Au", "4i", 0.0731, 0, 0.3646], ["Au", "4i", 0.1444, 0, 0.808], ["Au", "4i", 0.2459, 0, 0.1707], ["Au", "4i", 0.4672, 0, 0.243], ["In", "4i", 0.3251, 0, 0.5835], ["Al", "2a", 0, 0, 0]], "relaxed_in": "r²SCAN", "starting_structure": "a calculated one from the Alexandria database"}, "ground_state": {"method": "r²SCAN", "program": "dft", "energy_above_hull_meV_per_atom": 27, "magnetic_order": "none"}, "notes_on_the_results": {"notes": ["The free electrons' plasma energy is 6.38 eV (7.1 along b, 6.1 at 34° from a and 5.8 at 29° from c). The plasmon is given for light polarised in the direction in which the crystal conducts best. That polarisation's ε₁ first rises through zero at 9.63 eV, but with an ε₂ of 2.3 that is too damped to count as a plasmon. With such a loss a zero counts only if its width is under a fifth of its energy, and this one's width is more than that energy. That polarisation has no plasmon up to 22 eV.", "For light polarised in the direction in which the crystal conducts best, the ε₂ of the transitions between bands is already over 1 at 0.3 eV, the lowest energy that is looked at, so no onset is given.", "At 633 nm, depending on the polarisation, the reflectance runs from 77 to 82%, a contrast of 5 points.", "The absorption of a small sphere of it in water has no strong, clear peak between 0.5 and 5 eV, but rises to 90 μm² per μm³ by 5 eV. The sphere's plasmon needs ε₁ near −3.5 and a small ε₂.", "The remaining notes are on the crystal's structure and ground state.", "The crystal's relaxation moved far from the starting structure.", "Another structure of this formula, one from Alexandria in space group Immm, lies 8 meV per atom below the crystal."]}, "run_times": {"this_property": ["r²SCAN single point with independent-particle optics (11 atoms, 288 k-points, 144-point k-mesh for the optics, 154 bands, k·p interpolation between the k-points): 62 s on 16 vCPUs (Intel Xeon)."]}}